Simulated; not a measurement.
{"formula": "Ag3Bi3TiS8", "space_group": "R-3m", "property": "Seebeck coefficient against doping and temperature", "of": {"carriers": "holes"}, "method": {"name": "Boltzmann equation at a constant relaxation time, on r²SCAN's bands with spin–orbit coupling", "program": "The DFT code and BoltzTraP2 26.3.1", "known_error": "In our tests on 18 doped crystals with gaps under 1 eV in r²SCAN, it missed 76 measured coefficients by 24 μV/K in the median, and nine in ten by under 100."}, "notes": ["BoltzTraP2 interpolated the bands from 296 k-points that symmetry leaves distinct, and misses further points near the edges by about 3 meV.", "The undoped values hang on the gap, and the coefficient above all on the assumption that electrons and holes have the same relaxation time. At 300 K they hold only for a perfect crystal, since a real one's defects can outnumber so few carriers. At 300 K the coefficient can be tens of μV/K off, since the sums count no state over 18 kT from the Fermi level.", "Each mass is that of one parabolic band with as many holes and the same conductivity or Seebeck coefficient. Those are of the holes alone, and count the undoped crystal's own among them.", "The values without an axis are for grains of all orientations side by side.", "While one sign of carrier conducts, the coefficient depends on how the relaxation time changes with energy, and not on its length. The second set of values has scattering in proportion to the density of states, which in doped crystals missed measurements by more, nearly always falling short, and sometimes had the wrong sign.", "Doping only moves the Fermi level in the static crystal's bands, which is crude at 10²¹ per cm³. Phonon drag and polarons are left out, and whether the crystal can be so doped or so heated isn't calculated.", "The remaining notes are on the crystal's structure and ground state.", "r²SCAN puts Cu's and Ag's filled d levels too high, so such a compound's gap is typically 0.6 to 1.1 eV too narrow, and can close."], "caution": "Some of these results are doubtful; see the notes after them.", "structure": {"cell": {"a": 7.88, "c": 19.103}, "sites": [["Ag", "9d", 0.5, 0, 0.5], ["Bi", "9e", 0.5, 0, 0], ["Ti", "3a", 0, 0, 0], ["S", "6c", 0, 0, 0.2455], ["S", "18h", 0.1483, 0.8517, 0.0756]], "relaxed_in": "r²SCAN", "starting_structure": "a calculated one from the Alexandria database"}, "values": {"net_doping_per_cm3": [1e+18, 1e+19, 1e+20, 1e+21], "seebeck_coefficient_microvolt_per_K": {"300 K": [437, 246, 104, 25], "600 K": [422, 353, 180, 63], "900 K": [276, 298, 235, 101]}, "seebeck_coefficient_with_scattering_by_density_of_states_microvolt_per_K": {"300 K": [367, 179, 39, -28], "600 K": [411, 271, 99, -8], "900 K": [292, 271, 148, 17]}, "seebeck_coefficient_by_axis_microvolt_per_K": {"a": {"300 K": [434, 244, 102, 21], "600 K": [421, 350, 177, 59], "900 K": [273, 295, 230, 96]}, "c": {"300 K": [449, 258, 113, 38], "600 K": [430, 370, 196, 80], "900 K": [288, 315, 255, 117]}}, "conductivity_over_relaxation_time_1e18_per_ohm_m_s": {"300 K": [0.12, 1.2, 9.8, 50], "600 K": [0.19, 0.95, 8.5, 49], "900 K": [1.3, 1.6, 7.1, 46]}, "conductivity_over_relaxation_time_by_axis_1e18_per_ohm_m_s": {"a": {"300 K": [0.15, 1.5, 12, 58], "600 K": [0.23, 1.2, 10, 56], "900 K": [1.6, 2.0, 8.6, 53]}, "c": {"300 K": [0.054, 0.54, 5.0, 35], "600 K": [0.097, 0.49, 4.6, 33], "900 K": [0.73, 0.93, 4.1, 31]}}, "undoped_seebeck_coefficient_microvolt_per_K": {"300 K": 709, "600 K": 378, "900 K": 271}, "undoped_seebeck_coefficient_with_scattering_by_density_of_states_microvolt_per_K": {"300 K": 895, "600 K": 440, "900 K": 294}, "undoped_seebeck_coefficient_by_axis_microvolt_per_K": {"a": {"300 K": 724, "600 K": 378, "900 K": 268}, "c": {"300 K": 630, "600 K": 377, "900 K": 283}}, "undoped_conductivity_over_relaxation_time_1e18_per_ohm_m_s": {"300 K": 0.00025, "600 K": 0.14, "900 K": 1.3}, "undoped_conductivity_over_relaxation_time_by_axis_1e18_per_ohm_m_s": {"a": {"300 K": 0.00031, "600 K": 0.17, "900 K": 1.5}, "c": {"300 K": 0.00012, "600 K": 0.071, "900 K": 0.71}}, "undoped_carriers_of_each_sign_per_cm3": {"300 K": 1800000000000000.0, "600 K": 1.3e+18, "900 K": 1.5e+19}, "fermi_level_below_the_valence_band_top_eV": {"300 K": [-0.07, 0.0, 0.1, 0.32], "600 K": [-0.17, -0.08, 0.06, 0.3], "900 K": [-0.15, -0.13, 0.01, 0.27]}, "conductivity_mass_in_electron_masses": {"300 K": [0.24, 0.24, 0.29, 0.56], "600 K": [0.3, 0.3, 0.33, 0.58], "900 K": [0.38, 0.38, 0.4, 0.62]}, "seebeck_mass_in_electron_masses": {"300 K": [0.64, 0.66, 0.81, 0.84], "600 K": [0.79, 0.8, 0.87, 1.1], "900 K": [0.92, 0.92, 0.96, 1.2]}, "highest_power_factor_over_relaxation_time_1e10_W_per_m_K2_s": {"300 K": 11, "600 K": 29, "900 K": 49}, "doping_at_that_power_factor_per_cm3": {"300 K": 2e+20, "600 K": 2e+20, "900 K": 4e+20}, "seebeck_coefficient_at_that_power_factor_microvolt_per_K": {"300 K": 83, "600 K": 142, "900 K": 147}, "with_a_coefficient_of_at_least_100_microvolt_per_K": {"highest_power_factor_over_relaxation_time_1e10_W_per_m_K2_s": {"300 K": 11}, "doping_at_that_power_factor_per_cm3": {"300 K": 1e+20}, "seebeck_coefficient_at_that_power_factor_microvolt_per_K": {"300 K": 101}}, "gap_of_these_bands_eV": 0.54}, "ground_state": {"method": "r²SCAN", "program": "dft", "energy_above_hull_meV_per_atom": 30, "magnetic_order": "none"}, "notes_on_the_results": {"notes": ["The undoped crystal's own electrons and holes change the coefficient by 10 μV/K or more up to 10¹⁸ per cm³ at 600 K and up to 10¹⁹ at 900 K, and the second set's often at heavier doping and lower temperature too. Those values hang on the gap, and on giving electrons and holes the same relaxation time. r²SCAN usually makes a gap too narrow. HSE06 gives these bands a gap of 0.89 eV.", "The bands have a gap of 0.54 eV, against a gap of 0.63 eV without spin–orbit coupling.", "Within 0.3 eV of their top, the valence bands have maxima at the zone-boundary point k = (0, 0.5, 1) (3 valleys). Here k is in the reciprocal axes of the conventional cell. Valleys with a barrier of under 15 meV between them count as one.", "The highest power factor is sought among the dopings of 10¹⁷ to 10²¹ per cm³ that give the coefficient the carriers' own sign, and leave the Fermi level within 0.5 eV of the gap. At 300 K its coefficient is under 100 μV/K in size, so the carriers' own conduction of heat would leave a poor thermoelectric."]}, "run_times": {"this_property": ["r²SCAN+SOC single point with band energies, 4 runs (15 atoms, 4×4×4 k-mesh): from 29 s (bands at 19 k-points) to 2.4 min (bands at 129 k-points) on 16 vCPUs (Intel Xeon), summing to 5.3 min.", "BoltzTraP2, band interpolation and Boltzmann transport (15 atoms, 12 bands, 296 irreducible k-points): 7 s on 4 vCPUs (AMD EPYC).", "BoltzTraP2, band interpolation and search for valleys (15 atoms, 12 bands, 296 irreducible k-points): 5 s on 4 vCPUs (AMD EPYC).", "Together these used 85 vCPU-minutes."]}}